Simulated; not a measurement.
{"formula": "Sn", "space_group": "P6/mmm", "property": "plasma frequency and Fermi velocity", "method": {"name": "r²SCAN", "program": "The DFT code and BoltzTraP2 26.3.1", "known_error": "In our tests on 28 metals, its plasma frequencies missed the measured ones by 13% in the median and were mostly too high, most of all in the magnets Fe and FeSn, at 1.7 and 2.6 times the measured."}, "notes": ["BoltzTraP2 interpolated the bands from 528 irreducible k-points. The sums over the Fermi surface are at 300 K, without spin–orbit coupling. The plasma frequency is Drude's, unscreened. All electrons are taken to have one mean free path λ, which isn't calculated. Correlations that make electrons heavier are left out.", "The remaining notes are on the crystal's structure and ground state.", "r²SCAN puts grey tin, the reference for Sn, about 0.1 eV per atom too far below white tin, the metal (against the real difference in Mehl et al., arXiv:2010.07168). So a metal's formation energy can be about 0.1 eV too high for each Sn atom, as our fit to measured intermetallics also finds, with a wide scatter. That changes its energy above the hull only where elemental Sn is a competing phase."], "caution": "The crystal's structure or ground state is in some doubt; see the notes after the results.", "structure": {"cell": {"a": 3.241, "c": 3.025}, "sites": [["Sn", "1a", 0, 0, 0]], "relaxed_in": "r²SCAN", "starting_structure": "a calculated one from the Alexandria database"}, "values": {"plasma_frequency_eV": 10.31, "rms_fermi_velocity_1e5_m_per_s": 15.5, "resistivity_times_mean_free_path_1e-16_ohm_m2": 7.33, "lowest_plasma_frequency_eV": 10.06, "highest_plasma_frequency_eV": 10.44, "resistivity_times_mean_free_path_along_best_axis_1e-16_ohm_m2": 7.24, "resistivity_times_mean_free_path_along_worst_axis_1e-16_ohm_m2": 7.52}, "ground_state": {"method": "r²SCAN", "program": "dft", "energy_above_hull_meV_per_atom": 136, "magnetic_order": "none"}, "notes_on_the_results": {"notes": ["The plasma frequency is 10.44 eV in the ab plane and 10.06 along c, with a root mean square of 10.31. On their own k-mesh, these sums have 0.47 states per eV and atom at the Fermi level.", "The resistivity times λ is 7.24 × 10⁻¹⁶ Ω m² in the ab plane and 7.52 along c, with a harmonic mean of 7.33.", "The remaining notes are on the crystal's structure and ground state.", "The crystal's relaxation began in space group Pmmn with 2 atoms in the primitive cell, and ended within 0.03 Å of the higher symmetry of space group P6/mmm.", "Another structure of this formula, a measured one (COD 9008568) in space group Fd-3m, lies 135 meV per atom below the crystal."]}, "run_times": {"this_property": ["r²SCAN single point with band energies, 3 runs (1 atom, 1,872 k-points): from 4 s (bands at 192 k-points) to 7 s (bands at 320 k-points) on 4 vCPUs (AMD EPYC), summing to 16 s.", "BoltzTraP2, band interpolation and Boltzmann transport, 2 runs (1 atom, 3 bands): 6 s (192 irreducible k-points) and 8 s (528 irreducible k-points) on 4 vCPUs (Intel Xeon).", "Together these used 2.0 vCPU-minutes."]}}